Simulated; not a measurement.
{"formula": "Rh2NiAl", "space_group": "P4/mmm", "property": "magnetic ground state among collinear orders", "method": {"name": "r²SCAN", "program": "dft", "known_error": "On metals of V to Ni other than oxides and halides in our tests, it told rightly whether a magnet has a net moment or is an antiferromagnet in 82 of 96, made strong magnets' net moments 14% too large on average, and gave moments to 13 of 22 that have no magnetic order. Its competing phases and elements may have used any of our builds. Put on one zero, their energies agreed within 0.13 meV per atom in nine of ten, but about one magnetic run in fifty ended in another state."}, "notes": ["The moments are spins alone, and a site's is that within a sphere whose radius is about 0.4 of its atom's shortest bond.", "Plain r²SCAN's moments in the antiferromagnetic metals that we tested were about right where the measured ones are large, but 1 to 2 μB too high where those are about 2 μB or less. Plain r²SCAN also gives moments, small or large, to many metals that have no magnetic order."], "caution": "Some of these results are doubtful; see the notes after them.", "values": {"magnetic_order": "antiferromagnetic", "kind_of_order_is_decided_in_this_method": true, "net_moment_μB_per_formula_unit": 0.0, "site_moments_μB": {"Ni": [1.0, -1.0]}, "list_of_orders": [{"order": "the ground state's order (spins opposed in all of the Ni–Ni pairs at 2.97 Å and none at 4.16 Å)", "energy_meV_per_magnetic_atom": -6.1}, {"order": "spins opposed in none of the Ni–Ni pairs at 2.97 Å and all at 4.16 Å", "energy_meV_per_magnetic_atom": -2.3}, {"order": "parallel spins (0.5 μB on Rh)", "energy_meV_per_magnetic_atom": 0}]}, "structure": {"cell": {"a": 4.143, "c": 2.977}, "sites": [["Rh", "2e", 0, 0.5, 0.5], ["Ni", "1a", 0, 0, 0], ["Al", "1c", 0.5, 0.5, 0]], "relaxed_in": "r²SCAN", "starting_structure": "a calculated one from the Open Quantum Materials Database"}, "ground_state": {"method": "r²SCAN", "program": "dft", "energy_above_hull_meV_per_atom": 24}, "notes_on_the_results": {"notes": ["By their coarse meshes of k-points, the list's energies can be several meV off.", "Spins are opposed in all of the Ni–Ni pairs at 2.98 Å and in none at 4.14 Å. The spins form alternating (001) layers, 3.0 Å apart.", "This is the lowest state found from 11 collinear starts. The list's distances and energies, per Ni, are from rougher runs with fewer k-points, on the structure relaxed from parallel spins. With the two compared states relaxed and with the full k-points, this state lies 5.9 meV per Ni below parallel spins. The list leaves out further states, from +14.6 up."]}}